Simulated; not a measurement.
{"formula": "Sr2Pd4ZnGa3", "space_group": "P-4m2", "property": "optical response and colour of a metal", "method": {"name": "r²SCAN", "program": "dft", "known_error": "In our tests on 21 metals, its reflectance near 633 nm missed the measured one by 4 percentage points in the median, but by 19 to 28 in copper, TiN and AuAl₂, and in an earlier test by 38 in VN."}, "notes": ["The spectrum is that of independent particles, without local fields or spin–orbit coupling. The free electrons' damping isn't calculated, but taken as 0.1 eV. The transitions between bands are smeared by 0.1 eV, and their lifetimes, which would smooth peaks and dips, are left out.", "A reflectance is a flat surface's at normal incidence, and the colour is that of its mirror reflection in daylight. They and ε are means over polarisations. The film is free-standing and has that mean ε, and the sunlight is AM1.5G. The sphere is far smaller than the wavelength, and a value for a range is a mean over photon energy.", "The lowest plasmon is taken as the first energy at which ε₁ rises through zero with an ε₂ under 2, or under 5 if that zero is sharp. The strongest peak of energy loss can lie far higher. Over 8 eV ε₁ often grazes zero, so the plasmon can be many eV wide, and another zero could have counted. Its energy hasn't been tested against measurement."], "structure": {"cell": {"a": 4.433, "c": 10.109}, "sites": [["Sr", "2g", 0, 0.5, 0.2474], ["Pd", "1a", 0, 0, 0], ["Pd", "1b", 0.5, 0.5, 0], ["Pd", "2g", 0, 0.5, 0.6282], ["Zn", "1c", 0.5, 0.5, 0.5], ["Ga", "1d", 0, 0, 0.5], ["Ga", "2g", 0, 0.5, 0.8789]], "relaxed_in": "r²SCAN", "starting_structure": "a calculated one from the Alexandria database"}, "values": {"unscreened_plasma_energy_of_free_electrons_eV": 4.93, "least_unscreened_plasma_energy_over_polarisations_eV": 3.87, "polarisation_of_plasmon_and_onset": "across c", "lowest_plasmon_eV": 11.55, "interband_onset_eV": null, "reflectance_percent": {"450 nm": 53, "550 nm": 69, "633 nm": 71, "650 nm": 71}, "permittivity_at_633_nm": {"ε1": -12, "ε2": 11}, "interband_ε2": {"0.5 eV": 90, "0.75 eV": 47, "1 eV": 36, "1.25 eV": 22, "1.5 eV": 19, "2 eV": 10, "3 eV": 5.8, "5 eV": 4.0}, "plasmonic_quality_−ε1/ε2_at_633_nm": 1.1, "colour_CIELAB": {"L*": 86, "a*": -4, "b*": 13, "C*": 13}, "sunlight_absorbed_by_an_opaque_piece_percent": 29, "daylight_through_a_10_nm_film_percent": 40, "width_of_hyperbolic_range_eV": 0.0, "absorption_of_a_small_sphere_in_water_um2_per_um3": {"400 to 700 nm": 33, "700 to 1350 nm": 4.1}, "mean_interband_ε2_from_800_to_2500_nm": 38}, "ground_state": {"method": "r²SCAN", "program": "dft", "energy_above_hull_meV_per_atom": 8, "magnetic_order": "none"}, "notes_on_the_results": {"notes": ["The free electrons' plasma energy is 4.93 eV (5.4 across c and 3.9 along c). The plasmon is given for light polarised across c, where the crystal conducts best. That polarisation's ε₁ first rises through zero at 5.04 eV, but with an ε₂ of 3.5 that is too damped to count as a plasmon. With such a loss a zero counts only if its width is under a fifth of its energy, and this one's width is more than that energy. The lowest zero that is sharp, or has little loss, is the plasmon at 11.55 eV.", "For light polarised across c, the ε₂ of the transitions between bands is already over 1 at 0.3 eV, the lowest energy that is looked at, so no onset is given. A clear window, in which it stays under 1 just above the plasmon, is looked for only where the plasmon lies under 5 eV.", "At 633 nm, depending on the polarisation, it reflects 69% across c and 75% along c, a contrast of 6 points.", "Between 0.5 and 5 eV, a small sphere of it in water absorbs with its most prominent peak at 2.78 eV, where its cross-section for each volume is 61 μm² per μm³ and ε is −3.6 + 3.4i for the polarisation that absorbs most. By 5 eV that cross-section has risen further, to 74. The sphere's plasmon needs ε₁ near −3.5 and a small ε₂.", "From 5.09 eV to 6.91 eV, ε₁ is negative for one polarisation and positive for another, and that is the widest of several such stretches. But to count as hyperbolic it has to be larger in size than ε₂ in both, and no such range is 0.05 eV wide. Within that stretch it comes nearest at 6.22 eV, where ε is 0.47 + 3.2i across c and −0.46 + 3.2i along c."]}, "run_times": {"this_property": ["r²SCAN single point with independent-particle optics (10 atoms, 294 k-points, 147-point k-mesh for the optics, 164 bands, k·p interpolation between the k-points): 2.2 min on 4 vCPUs (AMD EPYC)."]}}